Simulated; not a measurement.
{"formula": "Y5AgAl4", "space_group": "P4/mmm", "property": "Bader charges", "method": {"name": "r²SCAN, with Bader's analysis of the density", "program": "our DFT code", "known_error": "In our tests on over 100 crystals, our DFT code's and VASP's mean charges of an element differed by 0.01 e in the median, and by about 0.3 e at most, in perchlorates, where our DFT code's match a calculation with all the electrons."}, "notes": ["Sites are numbered by element in the order of the structure's list, and are given only where an element's atoms differ by 0.05 e or more.", "A Bader charge is not an oxidation state: in a salt it's usually smaller, and in an alloy it also counts how the atoms share the space.", "Our own script averages the atoms' charges, and gives any maximum of the density on a bond between two like atoms of a non-metal or metalloid to those atoms.", "Electrons between the atoms, as in an electride, count as an atom's unless the density has a maximum there."], "structure": {"cell": {"a": 3.595, "c": 18.213}, "sites": [["Y", "1a", 0, 0, 0], ["Y", "2g", 0, 0, 0.1983], ["Y", "2g", 0, 0, 0.3984], ["Ag", "1d", 0.5, 0.5, 0.5], ["Al", "2h", 0.5, 0.5, 0.0988], ["Al", "2h", 0.5, 0.5, 0.2987]], "relaxed_in": "r²SCAN", "starting_structure": "a calculated one from the Alexandria database"}, "values": {"mean_charges_e": {"Y": 1.4, "Ag": -1.46, "Al": -1.38}, "charges_of_unlike_sites_e": {"Y1": 1.34, "Y2": 1.35, "Y3": 1.47, "Al1": -1.34, "Al2": -1.42}, "mean_basin_volumes_Å3": {"Y": 17.6, "Ag": 29.6, "Al": 29.4}}, "ground_state": {"method": "r²SCAN", "program": "our DFT code", "energy_above_hull_meV_per_atom": 33, "magnetic_order": "none"}, "run_times": {"this_property": ["Our DFT code, r²SCAN single point with Bader charges (10 atoms, 392 k-points): 21 s on 4 vCPUs (AMD EPYC)."]}}